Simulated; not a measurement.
{"formula": "HfZrPt", "space_group": "Fmmm", "property": "optical response and colour of a metal", "method": {"name": "r²SCAN", "program": "dft", "known_error": "In our tests on 21 metals, its reflectance near 633 nm missed the measured one by 4 percentage points in the median, but by 19 to 28 in copper, TiN and AuAl₂, and in an earlier test by 38 in VN."}, "notes": ["The spectrum is that of independent particles, without local fields or spin–orbit coupling. The free electrons' damping isn't calculated, but taken as 0.1 eV. The transitions between bands are smeared by 0.1 eV, and their lifetimes, which would smooth peaks and dips, are left out.", "A reflectance is a flat surface's at normal incidence, and the colour is that of its mirror reflection in daylight. They and ε are means over polarisations. The film is free-standing and has that mean ε, and the sunlight is AM1.5G. The sphere is far smaller than the wavelength, and a value for a range is a mean over photon energy.", "These are the figures of the magnetic order that is given, and can change much with that order. The plasma energy and colour can be far off if the moments are false.", "The lowest plasmon is taken as the first energy at which ε₁ rises through zero with an ε₂ under 2, or under 5 if that zero is sharp. The strongest peak of energy loss can lie far higher. Over 8 eV ε₁ often grazes zero, so the plasmon can be many eV wide, and another zero could have counted. Its energy hasn't been tested against measurement."], "caution": "The crystal's structure or ground state is in some doubt; see the notes after the results.", "values": {"unscreened_plasma_energy_of_free_electrons_eV": 2.93, "least_unscreened_plasma_energy_over_polarisations_eV": 2.78, "polarisation_of_plasmon_and_onset": "none, as they are those of the mean ε", "lowest_plasmon_eV": 15.68, "interband_onset_eV": null, "reflectance_percent": {"450 nm": 51, "550 nm": 56, "633 nm": 59, "650 nm": 59}, "permittivity_at_633_nm": {"ε1": -3.7, "ε2": 22}, "interband_ε2": {"0.5 eV": 91, "0.75 eV": 61, "1 eV": 47, "1.25 eV": 35, "1.5 eV": 30, "2 eV": 22, "3 eV": 13, "5 eV": 10}, "plasmonic_quality_−ε1/ε2_at_633_nm": 0.17, "colour_CIELAB": {"L*": 80, "a*": 1, "b*": 5, "C*": 5}, "sunlight_absorbed_by_an_opaque_piece_percent": 39, "daylight_through_a_10_nm_film_percent": 24, "width_of_hyperbolic_range_eV": 0.0, "absorption_of_a_small_sphere_in_water_um2_per_um3": {"400 to 700 nm": 16, "700 to 1350 nm": 4.6}, "mean_interband_ε2_from_800_to_2500_nm": 49}, "structure": {"cell": {"a": 5.454, "b": 8.975, "c": 9.822}, "sites": [["Hf", "8i", 0, 0, 0.1538], ["Zr", "8h", 0, 0.3354, 0], ["Pt", "8f", 0.25, 0.25, 0.25]], "relaxed_in": "r²SCAN", "starting_structure": "a calculated one from the Alexandria database"}, "ground_state": {"method": "r²SCAN", "program": "dft", "energy_above_hull_meV_per_atom": 19, "magnetic_order": "ferrimagnetic", "kind_of_order_is_decided_in_this_method": false}, "notes_on_the_results": {"notes": ["The free electrons' plasma energy is 2.93 eV (3.1 along a, 2.8 along b and 2.9 along c). The mean ε₁ first rises through zero at 4.21 eV, but with an ε₂ of 8.3 that is too damped to count as a plasmon. The lowest zero that is sharp, or has little loss, is the plasmon at 15.68 eV.", "Up to 8 eV, the mean ε₂ of the transitions between bands has a local peak of 10 at 5.0 eV. It is already over 1 at 0.3 eV, the lowest energy that is looked at, so no onset is given. A clear window, in which it stays under 1 just above the plasmon, is looked for only where the plasmon lies under 5 eV.", "At 633 nm, by axis, ε is 1.7 + 26i along a, −8.8 + 25i along b and −3.9 + 16i along c. Depending on the polarisation, it reflects 57% along a, 64% along b and 55% along c, a contrast of 9 points.", "The absorption of a small sphere of it in water has no strong, clear peak between 0.5 and 5 eV, but rises to 46 μm² per μm³ by 5 eV. The sphere's plasmon needs ε₁ near −3.5 and a small ε₂.", "From 5.96 eV to 6.80 eV, ε₁ is negative for one polarisation and positive for another, and that is the widest of several such stretches. But to count as hyperbolic it has to be larger in size than ε₂ in both, and no such range is 0.05 eV wide. Within that stretch it comes nearest at 6.56 eV, where ε is −2.0 + 4.1i along a, −1.9 + 6.5i along b and 0.65 + 6.9i along c.", "The remaining notes are on the crystal's structure and ground state.", "The crystal lies 19 meV per atom above another structure of this formula, one built by analogy with a form of HfZrP, in space group Pnma.", "The magnetic order is undecided, since the lowest states are too close to rank with confidence. DFT often gives a metal weak moments that the real one lacks, so this one's may not be real."]}, "run_times": {"this_property": ["r²SCAN single point with independent-particle optics (6 atoms, 720 k-points, 180-point k-mesh for the optics, 123 bands, k·p interpolation between the k-points, spin-polarised): 2.4 min on 4 vCPUs (AMD EPYC)."]}}